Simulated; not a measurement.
{"formula": "MnSn3S6", "space_group": "P2_1/m", "property": "relaxed structure and formation energy", "method": {"name": "r²SCAN", "program": "dft", "known_error": "On compounds other than oxides and halides in our tests, it missed measured formation enthalpies by 0.06 eV per atom and volumes by 1.6% on average. Its competing phases and elements may have used any of our builds. Put on one zero, their energies agreed within 0.13 meV per atom in nine of ten, but about one magnetic run in fifty ended in another state."}, "notes": ["The values with spin–orbit coupling rest on a further run, with no atom moved and the spins started along c. All the others leave it out.", "The hull is built from a list of measured and predicted phases of these elements, in the same method. Most of those were relaxed by a learned potential and then loosely by DFT, which in a few left the potential's cell as it was.", "In our tests the cohesive energies of 22 transition metals missed by 0.4 eV per atom on average, and a compound carries its elements' errors in proportion.", "A label such as Sn1 counts that element's sites, in the structure's order.", "Our list of phases has no other structure of this formula, so none was compared.", "Its gap is called direct or indirect in the zone of the magnetic cell, which is twice as large as the crystal's primitive cell and folds its bands.", "r²SCAN can choose the wrong magnetic order, or give one to a crystal that really has none."], "caution": "Some of these results are doubtful; see the notes after them.", "structure": {"cell": {"a": 9.229, "b": 3.765, "c": 12.964, "beta": 94.99}, "sites": [["Mn", "2e", 0.044, 0.25, 0.1356], ["Sn", "2e", 0.127, 0.25, 0.6021], ["Sn", "2e", 0.3906, 0.25, 0.377], ["Sn", "2e", 0.6636, 0.25, 0.9606], ["S", "2e", 0.1565, 0.25, 0.9636], ["S", "2e", 0.4091, 0.25, 0.5942], ["S", "2e", 0.5085, 0.25, 0.1168], ["S", "2e", 0.8002, 0.25, 0.8027], ["S", "2e", 0.8561, 0.25, 0.5416], ["S", "2e", 0.8666, 0.25, 0.2699]], "relaxed_in": "r²SCAN", "before_relaxation": {"source": "a calculated one from the Alexandria database", "space_group": "P2_1/m", "cell": {"a": 9.711, "b": 3.739, "c": 12.499, "beta": 94.97}, "sites": [["Mn", "2e", 0.0255, 0.25, 0.1245], ["Sn", "2e", 0.1238, 0.25, 0.5996], ["Sn", "2e", 0.4189, 0.25, 0.351], ["Sn", "2e", 0.6667, 0.25, 0.9587], ["S", "2e", 0.1245, 0.25, 0.9615], ["S", "2e", 0.4006, 0.25, 0.598], ["S", "2e", 0.491, 0.25, 0.1328], ["S", "2e", 0.8397, 0.25, 0.8079], ["S", "2e", 0.8585, 0.25, 0.5454], ["S", "2e", 0.8683, 0.25, 0.2592]]}}, "values": {"formation_energy_eV_per_atom": -0.561, "energy_above_hull_meV_per_atom": 56, "cohesive_energy_eV_per_atom": 3.64, "band_gap_eV": 0.57, "gap_is_direct": false, "least_direct_gap_eV": 0.68, "density_g_per_cm3": 4.47, "volume_Å3_per_atom": 22.44, "magnetic_order": "antiferromagnetic", "kind_of_order_is_decided_in_this_method": true, "net_moment_μB_per_formula_unit": 0.0, "formation_energy_with_spin_orbit_eV_per_atom": -0.555, "band_gap_with_spin_orbit_eV": 0.57, "dimensions_of_bonding": 3, "is_polar": false, "nearest_neighbours_Å": {"Mn–S": 2.46, "Sn–S": 2.5}, "neighbours": {"Mn": "6 S (4 at 2.46 to 2.54 and 2 at 2.87 Å) [MnS₆ octahedron, uneven bonds, angles 82 to 100°]", "Sn1 and Sn3": "6 S at 2.50 to 2.66 Å [SnS₆ octahedron, angles 82 to 100°]", "Sn2": "5 S (2 at 2.64, 1 at 2.81 and 2 at 3.20 Å) [2 more S at 3.37 Å]", "S1": "3 Mn (1 at 2.54 and 2 at 2.87 Å) and 2 Sn at 2.64 Å", "S2": "4 Sn (1 at 2.61, 2 at 2.64 and 1 at 2.81 Å)", "S3": "3 Sn (1 at 2.58 and 2 at 2.61 Å)", "S4": "2 Mn at 2.46 Å and 1 Sn at 2.50 Å", "S5": "5 Sn (1 at 2.55, 2 at 2.66 and 2 at 3.20 Å)", "S6": "1 Mn at 2.49 Å and 2 Sn at 2.51 Å"}, "shortest_distances_of_other_pairs_Å": {"Mn–Sn": 3.6, "Mn–Mn": 3.76, "Sn–Sn": 3.76}, "lowest_mixture_of_other_formulas": [{"formula": "Sn2S3", "space_group": "Pnma", "share_of_atoms": 0.5, "formation_energy_eV_per_atom": -0.491, "structure_is_from": "the Materials Project"}, {"formula": "SnS2", "space_group": "P-3m1", "share_of_atoms": 0.3, "formation_energy_eV_per_atom": -0.492, "structure_is_from": "the Materials Project"}, {"formula": "MnS", "space_group": "F-43m", "share_of_atoms": 0.2, "formation_energy_eV_per_atom": -1.12, "structure_is_from": "the Materials Project"}], "energy_above_that_mixture_meV_per_atom": 56}, "notes_on_the_results": {"notes": ["DFT reaches this structure both by itself and after a learned potential has taken the relaxation's first steps. No distortion of lower symmetry was looked for, except any that an order of spins or orbitals brings, so the crystal may be unstable against one.", "The crystal's relaxation moved far from the starting structure.", "Through its 6 S, Mn shares edges with 4 Mn and 3 Sn, and corners with 4 Sn. Through its 6 S, Sn1 shares a face with 1 Sn, edges with 4 Sn, and corners with 2 Mn and 6 Sn (Sn–S–Sn 127 to 137°). Through its 5 S, Sn2 shares a face with 1 Sn, edges with 4 Sn, and corners with 6 Sn (Sn–S–Sn 127 to 137°). Through its 6 S, Sn3 shares edges with 3 Mn and 4 Sn, and corners with 2 Mn.", "The formation energy is relative to antiferromagnetic δ-Mn (lower in r²SCAN than its usual form), grey Sn and orthorhombic S₈.", "The MnS in the mixture lies 45 meV per atom below its usual form, which is in space group Fm-3m (COD 9008675).", "In its magnetic order, a distortion shifts atoms by up to 0.03 Å, which is averaged out in the structure that is given. Before that averaging, Mn has 6 S at 2.45 to 2.91 Å.", "Without a U, the gap in r²SCAN of a compound with moments on an open d shell can be several times too narrow."]}, "run_times": {"relaxation_and_ground_state": ["The learned potential PET-OMat, first guess at the structure, which DFT may not use (20 atoms): 11 s on 4 vCPUs (AMD EPYC).", "r²SCAN single point, 2 runs (20 atoms, 20 k-points, spin-polarised): 27 to 29 s each on 4 vCPUs (AMD EPYC).", "r²SCAN single point, 17 runs (spin-polarised): from 8 s (20 atoms, 48 k-points, light settings) to 48 s (40 atoms, 60 k-points) on 16 vCPUs (AMD EPYC), summing to 4.8 min.", "r²SCAN relaxation, 3 runs (spin-polarised): from 32 s (20 atoms, 36 k-points, 11 steps) to 1.8 min (20 atoms, 96 k-points, 13 steps) on 16 vCPUs, summing to 3.1 min.", "r²SCAN single point with band energies, 4 runs (40 atoms, spin-polarised): from 27 s (18 k-points, bands at 15 k-points) to 2.6 min (60 k-points, bands at 115 k-points) on 16 vCPUs (AMD EPYC), summing to 5.8 min.", "r²SCAN+SOC single point with band energies (40 atoms, 18 k-points, bands at 15 k-points): 1.9 min on 16 vCPUs (AMD EPYC).", "Together these used 4.2 vCPU-hours."]}}